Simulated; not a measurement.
{"formula": "Ir4PdIn5", "space_group": "P4/mmm", "property": "electric field gradients and quadrupole couplings", "method": {"name": "r²SCAN", "program": "our DFT code", "known_error": "These runs use's own PAW data, which differ from the ground state's."}, "notes": ["The gradients are for atoms at rest. Vzz is the tensor's principal value of largest size. A coupling is the size of eQVzz/h, for the isotope's tabulated quadrupole moment Q (Stone, IAEA, INDC(NDS)-0833, 2021). A site's number counts its element's sites in the structure's order.", "Spin–orbit coupling is left out, which can move the gradients at and beside Ir and In. In our tests it moved some heavy elements' by next to nothing, and Bi's in Bi₂Se₃ by over half."], "caution": "Some of these results are doubtful; see the notes after them.", "structure": {"cell": {"a": 3.077, "c": 17.839}, "sites": [["Pd", "1a", 0, 0, 0], ["Ir", "2g", 0, 0, 0.2011], ["Ir", "2g", 0, 0, 0.4006], ["In", "1d", 0.5, 0.5, 0.5], ["In", "2h", 0.5, 0.5, 0.1036], ["In", "2h", 0.5, 0.5, 0.3019]], "relaxed_in": "r²SCAN", "starting_structure": "a guess, made by putting other elements into a known structure and scaling its cell"}, "values": {"sites": {"Pd": {"Vzz_1e21_V_per_m2": 3.36, "asymmetry": 0.0, "isotope": "105Pd", "quadrupole_coupling_size_MHz": 53.7, "highest_NQR_line_MHz": 16.1}, "Ir1": {"Vzz_1e21_V_per_m2": 11.1, "asymmetry": 0.0, "Vzz_axis": "along c", "isotope": "191Ir", "quadrupole_coupling_size_MHz": 220, "highest_NQR_line_MHz": 110}, "Ir2": {"Vzz_1e21_V_per_m2": 12.9, "asymmetry": 0.0, "Vzz_axis": "along c", "isotope": "191Ir", "quadrupole_coupling_size_MHz": 254, "highest_NQR_line_MHz": 127}, "In1": {"Vzz_1e21_V_per_m2": -3.66, "asymmetry": 0.0, "isotope": "115In", "quadrupole_coupling_size_MHz": 68.3, "highest_NQR_line_MHz": 11.4}, "In2": {"Vzz_1e21_V_per_m2": -3.33, "asymmetry": 0.0, "isotope": "115In", "quadrupole_coupling_size_MHz": 62.1, "highest_NQR_line_MHz": 10.4}, "In3": {"Vzz_1e21_V_per_m2": -3.38, "asymmetry": 0.0, "isotope": "115In", "quadrupole_coupling_size_MHz": 63.1, "highest_NQR_line_MHz": 10.5}}}, "ground_state": {"method": "r²SCAN", "program": "our DFT code", "energy_above_hull_meV_per_atom": 48, "magnetic_order": "none"}, "notes_on_the_results": {"notes": ["By Löwdin's projections in our DFT code, Ir1's d orbitals hold 8.24 electrons, and dxy + dx²−y² − (dxz + dyz)/2 − dz² is −0.10, with z along the axis of Vzz; Ir2's d orbitals hold 8.26 electrons, and dxy + dx²−y² − (dxz + dyz)/2 − dz² is −0.08, with z along the axis of Vzz. These counts move charge from anions to cations, so they compare only between sites with like neighbours, and to about 0.03 electron. A positive imbalance makes Vzz more positive, but uneven p orbitals, which aren't counted, often outweigh it.", "The gradient at Pd is what is left of large parts that cancel. In our repeats of gradients over 0.3 × 10²¹ V/m² that passed our other checks, our DFT code's and VASP's sizes differed by over a quarter at 3 of 36 sites of Pd.", "The gradient at Ir1 and Ir2 is less sure than the known error says.", "At Pd, In1, In2 and In3, a coarser mesh of k-points may change the gradient by up to a quarter, or by 0.04 × 10²¹ V/m² where it is small."]}, "run_times": {"this_property": ["Our DFT code, r²SCAN single point with electric field gradients (10 atoms, 2,352 k-points): 76 s on 4 vCPUs (Intel Xeon).", "Our DFT code, r²SCAN single point with electric field gradients on a coarser k-mesh as a check (10 atoms, 1,156 k-points): 33 s on 4 vCPUs (Intel Xeon).", "Our DFT code, r²SCAN single point (10 atoms, 512 k-points): 26 s on 4 vCPUs (AMD EPYC).", "Together these used 9.0 vCPU-minutes."]}}